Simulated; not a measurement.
{"formula": "VMo0.25P0.75O5", "space_group": "P4/n", "property": "random alloy", "of": {"alloy": "VMo1-xPxO5", "x": 0.75}, "method": {"name": "r²SCAN+U+rVV10 (U = 1 eV on V and 2.7 eV on Mo) on a special quasirandom cell of 112 atoms, at 0 K and without the entropy of mixing; the gap is HSE06's without spin–orbit coupling, from that cell's highest filled level to its lowest empty one", "program": "The DFT code, and icet 4.0 for the arrangement", "known_error": "We have no test on such magnets, and in our tests on 44 magnetic insulators of 3d metals HSE06 missed the measured gap by 0.7 eV on average."}, "notes": ["The gap is that of one small arrangement, whose outermost levels may lie on a few atoms, so it can differ in a larger cell.", "In our tests two codes' mixing energies differed by up to 1.3 meV per atom, which here would be 0.05 eV in the interaction parameter.", "HSE06 can hold up the moments of an open d shell, and open a false gap in a compound that is really a metal, or make a real gap far too wide.", "The cell holds only 4 Mo atoms, so it is a rough stand-in for a random alloy.", "The distances are means over each shared site's 4 nearest atoms.", "The formation energy is relative to V's fitted energy, black P (measured enthalpies usually start from red P or else from white P, which lies higher), Mo's fitted energy and O₂'s fitted energy."], "caution": "Some of these results are doubtful; see the notes after them.", "structure": {"origin_choice": 2, "cell": {"a": 6.119, "c": 4.253}, "sites": [["V", "2c", 0.25, 0.25, 0.3084], [{"Mo": 0.25, "P": 0.75}, "2a", 0.25, 0.75, 0], ["O", "2c", 0.25, 0.25, 0.6806], ["O", "8g", 0.0465, 0.6935, 0.7831]], "relaxed_in": "r²SCAN+U+rVV10", "starting_structure": "one between the relaxed VMoO5 and VO(PO4), both begun in the structure of VMoO5, which is a measured one from the Crystallography Open Database"}, "values": {"band_gap_eV": 1.66, "mixing_energy_meV_per_atom": 22.9, "interaction_parameter_eV_per_shared_site": 0.854, "formation_energy_eV_per_atom": -2.294, "net_spin_moment_μB_per_atom": null, "mean_sizes_of_spin_moments_in_atomic_spheres_μB": {"V": 0.18}, "density_g_per_cm3": 3.72, "volume_Å3_per_atom": 11.38, "volume_above_vegards_law_percent": 0.2, "mean_nearest_neighbour_distances_Å": {"Mo–O": 1.75, "P–O": 1.53}}, "ground_state": {"method": "r²SCAN+U+rVV10", "program": "dft", "energy_above_hull_meV_per_atom": 28}, "notes_on_the_results": {"notes": ["Among measured and predicted phases the hull is of VO(PO4) (P4/n) and another form of VMoO5 (P4/n), and lies 5 meV per atom below the end members in this structure, from which the mixing energy is taken.", "The cell's spins were started in the antiferromagnetic order that was found for VMoO5, with its ions' orbitals filled as in the end members. No other start was tried, so a lower state may exist, and a real alloy's spins may be disordered. The mixing energy is taken from each end member's own lowest state, which for VO(PO4) has no moments.", "r²SCAN+U+rVV10 can choose the wrong magnetic order for an end member, or give one to a crystal that really has none.", "A U can give moments to a compound with one d electron that really has none, as it does the metal SrVO₃, and VO₂, whose ions really pair. An end member here has similarly small moments, so the alloy's values may share that doubt.", "The structure is the supercell's average, in VMoO5's symmetry, and the atoms lie up to 0.26 Å from its sites. A learned potential took the relaxation's first steps, and DFT finished it.", "The cell's net moment of 0.04 μB per atom doesn't count as a value, since it may depend on this one arrangement, and on how its spins were started."]}, "run_times": {"this_property": ["r²SCAN+U+rVV10 single point, 12 runs (14 atoms): from 7 s (48 k-points, light settings) to 14 s (48 k-points, spin-polarised, light settings) on 4 vCPUs (AMD EPYC), summing to 2.2 min.", "r²SCAN+U+rVV10 single point, 8 runs (spin-polarised): from 6 s (28 atoms, 36 k-points, light settings) to 24 s (28 atoms, 32 k-points, light settings) on 16 vCPUs, summing to 90 s.", "r²SCAN+U+rVV10 search for the lowest filling of the orbitals, 3 runs (14 atoms, 16 k-points, spin-polarised, light settings): 12 to 27 s each on 4 vCPUs (AMD EPYC), summing to 63 s.", "r²SCAN+U+rVV10 relaxation, 3 runs (14 atoms, spin-polarised): from 6 s (48 k-points, 2 steps) to 17 s (48 k-points, 9 steps) on 16 vCPUs (AMD EPYC), summing to 30 s.", "r²SCAN+U+rVV10 single point with band energies, 3 runs (14 atoms, 192 k-points, spin-polarised): from 11 s (bands at 16 k-points) to 12 s (bands at 11 k-points) on 16 vCPUs (AMD EPYC), summing to 35 s.", "The learned potential PET-OMat, first guess at the structure, which DFT may not use (14 atoms): 9 s on 4 vCPUs (AMD EPYC).", "r²SCAN+U+rVV10 single point, 2 runs (14 atoms, spin-polarised): 9 s (72 k-points) and 10 s (48 k-points) on 4 vCPUs (AMD EPYC).", "r²SCAN+U+rVV10 single point (112 atoms, 3×3×3 k-mesh, spin-polarised): 4.4 min on 16 vCPUs (AMD EPYC).", "r²SCAN+U+rVV10 relaxation, 4 runs (14 atoms): from 10 s (54 k-points, 2 steps) to 19 s (48 k-points, 9 steps) on 4 vCPUs (AMD EPYC), summing to 58 s.", "r²SCAN+U+rVV10 relaxation, 2 runs: 8 s (14 atoms, 216 k-points, 2 steps) and 3.7 min (112 atoms, 12 k-points, spin-polarised, 5 steps) on 16 vCPUs (AMD EPYC).", "r²SCAN+U+rVV10 single point with band energies, 4 runs: from 8 s (14 atoms, 216 k-points, bands at 68 k-points) to 18 min (112 atoms, 3×3×3 k-mesh, bands at 122 k-points, spin-polarised) on 16 vCPUs (AMD EPYC), summing to 31 min.", "r²SCAN+U+rVV10 single point with band energies (14 atoms, 216 k-points, bands at 13 k-points): 11 s on 4 vCPUs (AMD EPYC).", "The learned potential PET-OMat, relaxations of the shaken end members, with the choice of their supercell (112 atoms): 59 s on 4 vCPUs (Intel Xeon).", "icet and the learned potential PET-OMat, search for a special quasirandom structure, and its relaxation to start DFT from (112 atoms): 83 s on 4 vCPUs (Intel Xeon).", "r²SCAN+U+rVV10 relaxation, unconverged, 2 runs (112 atoms, 12 k-points, spin-polarised, 6 steps): 12 to 20 min each on 16 vCPUs (AMD EPYC).", "HSE06 single point with band energies (112 atoms, 4 k-points, bands at 3 k-points, spin-polarised): 5.2 min on 32 vCPUs (AMD EPYC).", "Together these used 23 vCPU-hours.", "Its runs, timed or not, include those on its pure end members."]}}